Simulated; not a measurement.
{"formula": "Hf2Zr2Ti3", "space_group": "C2/m", "property": "orbital make-up of the electronic states", "method": {"name": "r²SCAN, with Löwdin's projections of the states", "program": "our DFT code", "known_error": "In our tests on 61 crystals, our DFT code and VASP agreed within 0.05 eV on a centre and 1 point on a share nine times in ten, but another choice of orbitals often changes a share by 10 to 60% of itself, and typically moves a centre by 0.1 eV, or by 0.3 for an early metal's d and 0.7 for a metal's p."}, "notes": ["Our DFT code projects the states on free atoms' orbitals, made orthogonal by Löwdin's method, and our own script averages over energy, so counts and shares are approximate.", "A shell's centre is the mean energy of the middle 80% of its filled states, over all its element's atoms, and its marks are the means around their 10% and 90% points. Its count includes its share of the bonds, so a formally empty shell has one too.", "Energies are from the Fermi level, and states are counted down to −17 eV. A shell may have gaps between its marks, so its centre is a mean and needn't be a level. Weight in a distant band can pull a mark far out, and the centre too.", "Densities of states are of both spins, and are converged to about 5%, except beside narrow peaks and in dips. Those at the Fermi level are averaged over about 0.1 eV, so beside a steep edge they take in its tail.", "The rest of the states lies in shells that aren't named, such as most elements' outer s, or in no orbital, as between the atoms. Most metals' empty p shells aren't projected on, so their neighbours' counts and shares take in part of that weight.", "These states are calculated without spin–orbit coupling, which would split Hf 5d."], "structure": {"cell": {"a": 14.163, "b": 3.024, "c": 7.634, "beta": 119.26}, "sites": [["Hf", "4i", 0.3567, 0, 0.1484], ["Zr", "4i", 0.0789, 0, 0.4309], ["Ti", "2a", 0, 0, 0], ["Ti", "4i", 0.2969, 0, 0.729]], "relaxed_in": "r²SCAN", "starting_structure": "a calculated one from the Alexandria database"}, "values": {"filled_shells": {"Hf 5d": {"electrons_per_atom": 3.1, "centre_eV": -1.57, "lower_mark_eV": -3.0, "upper_mark_eV": -0.4}, "Zr 4d": {"electrons_per_atom": 3.3, "centre_eV": -1.47, "lower_mark_eV": -2.9, "upper_mark_eV": -0.3}, "Ti 3d": {"electrons_per_atom": 2.8, "centre_eV": -1.15, "lower_mark_eV": -2.5, "upper_mark_eV": -0.3}}, "states_at_the_fermi_level_per_eV_per_atom": 1.1, "mean_states_per_eV_per_atom_in_ranges_from_the_fermi_level": {"−1.5 to 0 eV": 1.29, "−0.3 to 0 eV": 1.03, "0 to 0.3 eV": 1.0, "0 to 1.5 eV": 1.45}, "shares_at_the_fermi_level_percent": {"Ti 3d": 43, "Zr 4d": 23, "Hf 5d": 22, "the rest": 12}, "states_at_the_fermi_level_per_eV_per_atom_of_its_element": {"Hf 5d": 0.84, "Zr 4d": 0.89, "Ti 3d": 1.1}}, "ground_state": {"method": "r²SCAN", "program": "our DFT code", "energy_above_hull_meV_per_atom": 112, "magnetic_order": "none"}, "notes_on_the_results": {"notes": ["Within 1.5 eV of the Fermi level the density of states, per eV and atom and averaged over about 0.1 eV, is highest (2.20) at +1.15 eV. Within 1.5 eV of the Fermi level it is lowest (0.92) at +0.25 eV."]}, "run_times": {"this_property": ["Our DFT code, r²SCAN single point with density of states (7 atoms, 13×13×13 k-mesh, 23×23×23 k-mesh for the density of states): 1.9 min on 16 vCPUs (AMD EPYC)."]}}